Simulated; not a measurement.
{"formula": "Ba4Pt3Ga", "space_group": "Pmm2", "property": "Bader charges", "method": {"name": "r²SCAN, with Bader's analysis of the density", "program": "our DFT code", "known_error": "In our tests on over 100 crystals, our DFT code's and VASP's mean charges of an element differed by 0.01 e in the median, and by about 0.3 e at most, in perchlorates, where our DFT code's match a calculation with all the electrons."}, "notes": ["Sites are numbered by element in the order of the structure's list, and are given only where an element's atoms differ by 0.05 e or more.", "A Bader charge is not an oxidation state: in a salt it's usually smaller, and in an alloy it also counts how the atoms share the space.", "Our own script averages the atoms' charges, and gives any maximum of the density on a bond between two like atoms of a non-metal or metalloid to those atoms.", "Electrons between the atoms, as in an electride, count as an atom's unless the density has a maximum there.", "The values leave out spin–orbit coupling."], "structure": {"cell": {"a": 4.534, "b": 4.6, "c": 12.022}, "sites": [["Ba", "1a", 0, 0, 0], ["Ba", "1b", 0, 0.5, 0.3029], ["Ba", "1c", 0.5, 0, 0.5163], ["Ba", "1d", 0.5, 0.5, 0.7757], ["Pt", "1a", 0, 0, 0.7226], ["Pt", "1b", 0, 0.5, 0.5715], ["Pt", "1c", 0.5, 0, 0.1929], ["Ga", "1d", 0.5, 0.5, 0.1018]], "relaxed_in": "r²SCAN", "starting_structure": "a calculated one from the Alexandria database"}, "values": {"mean_charges_e": {"Ba": 1.19, "Pt": -1.41, "Ga": -0.52}, "charges_of_unlike_sites_e": {"Ba1": 1.15, "Ba2": 1.18, "Ba3": 1.22, "Ba4": 1.2, "Pt1": -1.34, "Pt2": -1.35, "Pt3": -1.54}, "mean_basin_volumes_Å3": {"Ba": 29.4, "Pt": 34.5, "Ga": 29.4}}, "ground_state": {"method": "r²SCAN", "program": "our DFT code", "energy_above_hull_meV_per_atom": 78, "magnetic_order": "none"}, "run_times": {"this_property": ["Our DFT code, r²SCAN single point with Bader charges (8 atoms, 336 k-points): 70 s on 4 vCPUs (Intel Xeon)."]}}